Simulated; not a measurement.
{"formula": "Ca2Cu3ZnGa4", "space_group": "P-4m2", "property": "orbital make-up of the electronic states", "method": {"name": "r²SCAN, with Löwdin's projections of the states", "program": "our DFT code", "known_error": "In our tests on 61 crystals, our DFT code and VASP agreed within 0.05 eV on a centre and 1 point on a share nine times in ten, but another choice of orbitals often changes a share by 10 to 60% of itself, and typically moves a centre by 0.1 eV, or by 0.3 for an early metal's d and 0.7 for a metal's p."}, "notes": ["Our DFT code projects the states on free atoms' orbitals, made orthogonal by Löwdin's method, and our own script averages over energy, so counts and shares are approximate.", "A shell's centre is the mean energy of the middle 80% of its filled states, over all its element's atoms, and its marks are the means around their 10% and 90% points. Its count includes its share of the bonds, so a formally empty shell has one too.", "In our tests against measurement (in arXiv:1505.05245 and arXiv:2007.11150), r²SCAN put the d states of Zn and Cd 1.6 to 3.2 eV too high.", "Energies are from the Fermi level, and states are counted down to −12 eV, or −17 for Zn 3d, Ga 4s and Ga 4p. A shell may have gaps between its marks, so its centre is a mean and needn't be a level. Weight in a distant band can pull a mark far out, and the centre too.", "Densities of states are of both spins, and are converged to about 5%, except beside narrow peaks and in dips. Those at the Fermi level are averaged over about 0.1 eV, so beside a steep edge they take in its tail.", "The rest of the states lies in shells that aren't named, such as most elements' outer s, or in no orbital, as between the atoms. Most metals' empty p shells aren't projected on, so their neighbours' counts and shares take in part of that weight.", "The empty d shell of Ca is projected on for the shares, and not for the counts.", "The d shell of Ca is wide enough to take in part of the neighbours' states, so its weight at the Fermi level can be too high."], "structure": {"cell": {"a": 4.123, "c": 10.404}, "sites": [["Ca", "2g", 0, 0.5, 0.2509], ["Cu", "1a", 0, 0, 0], ["Cu", "2g", 0, 0.5, 0.6312], ["Zn", "1b", 0.5, 0.5, 0], ["Ga", "1c", 0.5, 0.5, 0.5], ["Ga", "1d", 0, 0, 0.5], ["Ga", "2g", 0, 0.5, 0.8638]], "relaxed_in": "r²SCAN", "starting_structure": "a calculated one from the Alexandria database"}, "values": {"filled_shells": {"Cu 3d": {"electrons_per_atom": 9.7, "centre_eV": -3.32, "lower_mark_eV": -4.0, "upper_mark_eV": -2.5}, "Zn 3d": {"electrons_per_atom": 9.9, "centre_eV": -7.52, "lower_mark_eV": -7.9, "upper_mark_eV": -7.0}, "Ga 4s": {"electrons_per_atom": 1.4, "centre_eV": -6.34, "lower_mark_eV": -9.0, "upper_mark_eV": -1.8}, "Ga 4p": {"electrons_per_atom": 2.8, "centre_eV": -2.6, "lower_mark_eV": -6.5, "upper_mark_eV": -0.4}}, "states_at_the_fermi_level_per_eV_per_atom": 0.39, "mean_states_per_eV_per_atom_in_ranges_from_the_fermi_level": {"−1.5 to 0 eV": 0.43, "−0.3 to 0 eV": 0.42, "0 to 0.3 eV": 0.39, "0 to 1.5 eV": 0.33}, "shares_at_the_fermi_level_percent": {"Ga 4p": 55, "Ca 3d": 21, "Cu 3d": 8, "Ga 4s": 5, "the rest": 11}, "states_at_the_fermi_level_per_eV_per_atom_of_its_element": {"Ca 3d": 0.4, "Cu 3d": 0.11, "Zn 3d": 0.016, "Ga 4s": 0.044, "Ga 4p": 0.53}}, "ground_state": {"method": "r²SCAN", "program": "our DFT code", "energy_above_hull_meV_per_atom": 33, "magnetic_order": "none"}, "notes_on_the_results": {"notes": ["Within 1.5 eV of the Fermi level the density of states, per eV and atom and averaged over about 0.1 eV, is highest (0.52) at −0.50 eV. Within 1.5 eV of the Fermi level it is lowest (0.26) at +1.15 eV."]}, "run_times": {"this_property": ["Our DFT code, r²SCAN single point with density of states, 2 runs (10 atoms, 324 k-points, 1,792-point k-mesh for the density of states): 35 to 37 s each on 16 vCPUs (AMD EPYC).", "Of these, the runs added for the analysis of the shells (methods run: r²SCAN) used 9.9 vCPU-minutes.", "Of these, the runs added for the analysis of the Fermi level (methods run: r²SCAN) used 9.3 vCPU-minutes.", "A calculation may also rest on runs that weren't added for it."]}}